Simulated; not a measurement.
{"formula": "NbIr", "space_group": "P4/mmm", "property": "Bader charges", "method": {"name": "r²SCAN, with Bader's analysis of the density", "program": "our DFT code", "known_error": "In our tests on over 100 crystals, our DFT code's and VASP's mean charges of an element differed by 0.01 e in the median, and by about 0.3 e at most, in perchlorates, where our DFT code's match a calculation with all the electrons."}, "notes": ["A Bader charge is not an oxidation state: in a salt it's usually smaller, and in an alloy it also counts how the atoms share the space.", "Our own script averages the atoms' charges, and gives any maximum of the density on a bond between two like atoms of a non-metal or metalloid to those atoms.", "Electrons between the atoms, as in an electride, count as an atom's unless the density has a maximum there.", "The values leave out spin–orbit coupling."], "structure": {"cell": {"a": 2.861, "c": 3.869}, "sites": [["Nb", "1a", 0, 0, 0], ["Ir", "1d", 0.5, 0.5, 0.5]], "relaxed_in": "r²SCAN", "starting_structure": "a measured one from the Crystallography Open Database"}, "values": {"mean_charges_e": {"Nb": 1.23, "Ir": -1.23}, "mean_basin_volumes_Å3": {"Nb": 12.7, "Ir": 19.0}}, "ground_state": {"method": "r²SCAN", "program": "our DFT code", "energy_above_hull_meV_per_atom": 0, "magnetic_order": "none"}, "run_times": {"this_property": ["Our DFT code, r²SCAN single point with Bader charges (2 atoms, 6,760 k-points): 9 s on 4 vCPUs (Intel Xeon)."]}}